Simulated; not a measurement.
{"formula": "Cu2CdSiSe2S2", "space_group": "C2", "property": "point defect", "of": {"defect": "P on Si's site"}, "method": {"name": "r²SCAN supercell at one k-point, searched from several starting structures in PBEsol, corrected for its size, and set against HSE06's band edges", "program": "VASP 6.6.1, with our DFT code for the band edges and the permittivity, and pydefect 0.10.1 for the correction"}, "notes": ["Charges from +1 to −3 were calculated, in a supercell of 48 atoms whose images lie 10.3 Å apart. There, at one mean-value k-point, away from Γ, VASP relaxed 20 defect structures with PBEsol, and then, with r²SCAN, the best at each charge that the defect held. A relaxation stops, often at its first step in the second functional, once it is predicted to gain under 4 meV more in the first or 8 meV in the second, and that gain is counted. One that runs out of steps may have up to 50 meV left. The size correction (after Kumagai and Oba) uses a static permittivity of 9.6 to 10.7 by axis.", "The remaining notes are on the crystal's structure and ground state.", "r²SCAN puts Cu's and Ag's filled d levels too high, so such a compound's gap is typically 0.6 to 1.1 eV too narrow, and can close."], "caution": "Some of these results are doubtful; see the notes after them.", "structure": {"cell": {"a": 11.878, "b": 5.59, "c": 5.598, "beta": 117.18}, "sites": [["Cu", "4c", 0.2504, 0, 0.2791], ["Cd", "2a", 0, 0.4972, 0], ["Si", "2b", 0, 0.018, 0.5], ["Se", "4c", 0.1342, 0.7866, 0.8546], ["S", "4c", 0.1269, 0.2277, 0.4059]], "relaxed_in": "r²SCAN", "starting_structure": "a calculated one from the Open Quantum Materials Database"}, "values": {"host_band_gap_eV": 1.86, "stable_charges": [1, 0, -1], "transition_levels": [{"charges": "+1/0", "above_valence_band_eV": 1.43, "below_conduction_band_eV": 0.44}, {"charges": "0/-1", "above_valence_band_eV": 1.58, "below_conduction_band_eV": 0.28}], "formation_energy_with_fermi_level_at_valence_band_top_eV": {"+1": 1.07, "0": 2.5, "-1": 4.09, "-2": 6.36}, "formation_energy_with_fermi_level_in_mid_gap_eV": 2.01, "growth_for_these_energies": {"favours_the_defect": "most", "chemical_potentials_from_elements_at_0_K_eV": {"P": -0.34, "Si": -0.35}, "in_equilibrium_with": ["the phases into which the crystal would decompose, in its place", "solid CdSe from the Materials Project", "solid Cu₄Si from our own calculations", "solid Cd₄SiSe₆ from the Materials Project", "solid Cu₂CdSiSe₄ from the Materials Project", "solid Cu₂P from Alexandria"]}, "unpaired_electrons": {"+1": 0, "0": 1, "-1": 0}, "capture_of_a_carrier": {"charge_before": 0, "captures": "hole", "zero_phonon_line_eV": 1.43, "relaxation_energy_eV": 0.33, "mean_phonon_energy_meV": 25, "huang_rhys_factor": 13.3, "classical_barrier_to_nonradiative_capture_eV": 0.9, "emission_peak_if_radiative_eV": 1.1, "emission_width_at_300_K_eV": 0.32}}, "ground_state": {"method": "r²SCAN", "program": "our DFT code", "energy_above_hull_meV_per_atom": 12, "magnetic_order": "none"}, "notes_on_the_results": {"notes": ["Aligned by the mean electrostatic potential, HSE06's valence-band top lies 0.65 eV below r²SCAN's, and its conduction-band bottom 0.13 eV above r²SCAN's, whose gap is 1.08 eV with the supercell's settings. Unless it is said below, a deep level stays put while those edges move, so its depth changes by that edge's shift.", "At a charge of +1, it has 2 S at 2.12 Å and 2 Se at 2.29 Å, where Si had 2 S at 2.16 Å and 2 Se at 2.29 Å. At a charge of 0, with one unpaired electron and 72% of the atoms' spin on one P, two Se and two S, it has 2 S at 2.22 Å and 2 Se at 2.41 Å, where Si had 2 S at 2.16 Å and 2 Se at 2.29 Å. At a charge of −1, it has 2 S at 2.39 to 2.42 Å and 2 Se at 2.44 Å, where Si had 2 S at 2.16 Å and 2 Se at 2.29 Å, and lies 0.3 Å off the site.", "These energies put the crystal 12 meV per atom above its competing phases of other formulas, which is within the functional's error, so it is taken as level with them, which narrows the chemical potentials' range or fixes them.", "At a charge of 0 the defect can capture a hole from the valence-band top, which frees 1.43 eV. The atoms then move, by 3.0 amu^½ Å in mass-weighted distance, and give 0.33 eV to phonons, so the emission peaks at 1.10 eV. Of that relaxation, 0.05 eV is the correction for the cell's size, mostly for the ions' polarisation beyond it. The motion and its forces are only those within the cell. By the forces that set off that motion, the phonons' mean energy is 25 meV, and so the Huang–Rhys factor is 13. That makes the band 0.22 eV wide at half its height in the cold, and 0.32 eV at 300 K. The two states' parabolas cross 0.90 eV up, which is the classical barrier to capture without light. Any error in HSE06's gap passes into these energies. Stiff modes rule the phonons' mean energy, so the Huang–Rhys factor is a lower bound. In our tests in GaN, this method's emission peaks were 0.15 to 0.9 eV too low.", "With the Fermi level at the valence-band top, the formation energy is 8.84 eV at a charge of −3. By these runs that charge is never stable, and in a larger cell the defect may not keep it.", "The charge 0 is stable by only 0.08 eV, which is within this method's error, so it may not be stable at all. Only the nearest neighbours are listed, so longer bonds may be left out."], "on_the_method": {"known_error": "Twenty donors' levels were 0.15 eV from measured ones on average, but the seven deeper than 0.1 eV were 0.4 off and the worst 1.4; formation energies were 0.5 eV off for Schottky and Frenkel pairs, nearly all in halides, and a like calculation of neutral oxygen vacancies was 0.8 eV off."}}, "run_times": {"this_property": ["Our DFT code, r²SCAN single point (8 atoms, 60 k-points): 9 s on 4 vCPUs (Intel Xeon 6975P-C).", "Our DFT code, HSE06 single point with band energies (8 atoms, 5×5×5 k-mesh, bands at 2 k-points): 2.1 min on 16 vCPUs (AMD EPYC).", "Our DFT code, r²SCAN single point with band energies (8 atoms, 128 k-points, bands at 4 k-points): 16 s on 4 vCPUs (AMD EPYC).", "Our DFT code, r²SCAN DFPT Γ-point phonons, permittivity and Born charges with their ground state (8 atoms, 128 k-points, 363-point k-mesh for the density and further k-points of its own for the field's response): 6.0 min on 4 vCPUs (Intel Xeon 6975P-C).", "pydefect, finite-size charge corrections, 23 runs: 2 to 4 s each on 4 vCPUs (AMD EPYC), summing to 71 s.", "Its runs, timed or not, include those on the perfect crystal, and any on an element, but not those behind its hull of competing phases."]}}